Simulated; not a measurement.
{"fragment": "Al(N(CH3)2)2Cp", "formula": "AlC9H17N2", "abbreviations": {"Cp": "cyclopentadienyl, C5H5"}, "face": "CoAl(110)", "about": "Part of a network of reactions for the thermal atomic layer deposition of CoAl on itself. The slab was cut from the crystal at rev-vdW-DF2's lattice (a = 2.839 Å), and is 6.2 Å thick, with its lowest 50% of atoms held and Al and Co outermost. It's the face that NiAl and RhAl have lowest in rev-vdW-DF2, and its surface energy is 5% above that of CoAl's own lowest, (210), at the middle of the film's range of chemical potentials. In rev-vdW-DF2's tests of this slab with Cl, CO and an adatom, a finer k-mesh than the energies' moved an energy of adsorption by up to 0.02 eV (0.8%), a wider cell (where the site was the same) by 0.006 eV (0.3%), and more held layers by 0.04 eV (1.9%), where the percentages are of those energies' mean size. The clean slab has no moment in rev-vdW-DF2, but r²SCAN+rVV10 has a magnetic state that is 41 meV an atom lower, which isn't used.", "method": "Plane-wave PAW DFT. rev-vdW-DF2 made the structures and vibrations, from starts that learned potentials proposed, and r²SCAN+rVV10, optB88-vdW and RPBE are single points on those structures. optB88-vdW is close kin to rev-vdW-DF2, so their agreement shows little, and RPBE has no dispersion, so it binds large fragments too weakly. A star marks what is adsorbed. Each fragment is alone in its cell on a clean face, where a film that grows is crowded and rough. Energies are electronic, with no zero-point energy unless they say so. The slab is Al56Co56, with its lowest 56 atoms held, in a cell of 1.60 nm² by 25 Å, with a dipole correction. Its k-mesh is 2×2 shifted for structures and 2×2 shifted for energies, which are extrapolated from a Gaussian smearing of 0.2 eV. Each energy had a search for lower electronic states. rev-vdW-DF2's also tested for a magnet, and the other methods have spin only where it found one. Free molecules and solids were relaxed in rev-vdW-DF2 too, in cells and meshes of their own, and each method has one cutoff for them and the slab. Atoms count as bonded within 1.22 times the sum of their covalent radii plus 0.1 Å, and hollows of different stacking aren't told apart. Wavenumbers are with the slab held still, so by the reduced mass the stretch of a bond to one of its atoms is too low, by up to about half where that atom is much the lighter.", "search": "The learned potential PET-MAD relaxed 112 starts, which were made by docking it at random sites. It then tried 96 changes to the lowest. Another learned potential relaxed 144 more starts. DFT relaxed 3 of the proposed structures.", "known_errors": ["Against 9 binding energies of H, O and small molecules on Ru, Rh and Ir, derived from measurements, the mean absolute error was 0.33 eV (29% of the mean size) in rev-vdW-DF2, 0.49 (43%) in r²SCAN+rVV10, 0.33 (29%) in optB88-vdW and 0.29 (25%) in RPBE. In rev-vdW-DF2, all of them were too strong. RPBE's error is mostly that of NH₃ and two alkanes, which it binds too weakly or not at all. In rev-vdW-DF2, 7 differences between them of over 0.2 eV (0.61 on average) were 25% off, and 100% had the right sign. So rev-vdW-DF2 missed our pass mark (0.2 eV and 25%, with differences under 50% off and 85% right in sign). Trends between faces are barely tested. No measured case had a halogen, a precursor or a large ligand, or was on Mo or a compound.", "In all 26 whole reactions that were checked against tabulated enthalpies (of metal halides, carbonyls and RuO₄), all four methods put the way from the gaseous precursor to the film too far uphill, by a mean 1.6 to 1.9 eV a molecule (47% to 57% of the mean size). Their spread doesn't show this error, and how it's shared among the steps is unknown.", "A random 75 early fragments were searched again, about three times as hard and from another seed. In rev-vdW-DF2 that found a state over 0.1 eV lower (3% of a mean formation energy) in 6 of them, by at most 0.8 eV. The larger ones among them had had about 50 to 65 starts on PET-MAD, where later ones have 112."], "first_starts_that_became_something_else_on_PET-MAD": {"Al(N(CH3)2)(Cp)* + N(CH3)2*": 3, "Al(N(CH3)2)2* + (Cp)*": 3, "AlH(cyclo[CCHCHCHCH])(N(CH3)2)2*": 1}, "adsorption_energy_eV": {"reaction": "Al(N(CH3)2)2Cp(g) → Al(N(CH3)2)2(Cp)*", "rev-vdW-DF2": -3.45, "r²SCAN+rVV10": -3.97, "optB88-vdW": -3.23, "RPBE": -0.95, "range": "3.02 eV, 104% of their mean size (0.74 eV without RPBE)", "signs": "agree"}, "formation_energy_eV": {"reaction": "Al(solid) + 9 CH4(g) + 2 NH3(g) → Al(N(CH3)2)2(Cp)* + 12.5 H2(g)", "rev-vdW-DF2": 5.78, "r²SCAN+rVV10": 6.48, "optB88-vdW": 5.69, "RPBE": 10.02, "range": "4.33 eV, 62% of their mean size (0.79 eV without RPBE)", "signs": "agree"}, "desorption": {"about": "Whole, by detailed balance with an ideal gas, assuming that every collision sticks with no barrier, on 15 sites a nm². It may react sooner. The adsorbate's atoms vibrate harmonically on a rigid slab, with imaginary modes and those under 50 cm⁻¹ raised to that, which understates the entropy of what is loosely bound.", "°C": [200, 300, 400], "rev-vdW-DF2_zero_point_change_on_adsorbing_eV": 0.0, "free_energy_of_adsorption_at_10_Pa_eV": {"rev-vdW-DF2": [-1.76, -1.41, -1.06], "r²SCAN+rVV10": [-2.29, -1.93, -1.58], "optB88-vdW": [-1.55, -1.2, -0.84]}, "log10_rate_constant_per_s": {"rev-vdW-DF2": [-15.0, -8.7, -4.2], "r²SCAN+rVV10": [-20.6, -13.3, -8.1], "optB88-vdW": [-12.7, -6.8, -2.6], "range": [7.9, 6.5, 5.5]}, "unbound_at_this_structure_or_too_weakly_bound_for_a_rate_in": ["RPBE"]}, "in_rev-vdW-DF2": {"bonded": "Al to 1 Al and 2 Co; N to 1 Co; C to 1 Co (×2); C to 1 Al and 1 Co (×2); C to 1 Al", "bonds_to_the_slab_Å": {"Al1–Co(s)": [2.45, 2.68], "Al1–Al(s)": [2.61], "N15–Co(s)": [2.12], "C20–Co(s)": [2.06], "C22–Co(s)": [2.07], "C22–Al(s)": [2.47], "C24–Co(s)": [2.1], "C24–Al(s)": [2.39], "C26–Co(s)": [2.05], "C28–Al(s)": [2.32]}, "own_bonds_Å": {"Al1–N6": 1.85, "C2–N6": 1.45, "N6–C7": 1.45, "Al1–N15": 1.92, "C11–N15": 1.48, "N15–C16": 1.48, "C20–C22": 1.45, "C22–C24": 1.5, "C24–C26": 1.45, "Al1–C28": 2.14, "C20–C28": 1.52, "C26–C28": 1.53}, "bader_charge_e": -0.68, "bader_charges_e": {"Al1": 2.21, "C2": 0.34, "N6": -1.33, "C7": 0.34, "C11": 0.32, "N15": -1.26, "C16": 0.29, "C20": -0.19, "C22": -0.26, "C24": -0.3, "C26": -0.18, "C28": -0.7}, "work_function_eV": {"clean": 5.01, "with_it": 4.2}, "d_band_centre_of_the_bonded_atoms_when_clean_eV": -0.72, "largest_move_of_a_slab_atom_Å": 0.24, "wavenumbers_cm-1": "56 64 92 101 110 150 160 174 186 193 196 226 235 243 252 272 290 306 316 330 360 379 396 409 462 530 550 563 601 722 733 821 840 863 904 909 915 942 950 952 973 1001 1033 1044 1051 1064 1066 1092 1103 1123 1134 1141 1189 1215 1226 1245 1296 1313 1380 1382 1399 1409 1411 1412 1427 1428 1431 1442 1443 1458 2785 2797 2809 2861 2869 2888 2903 2916 2923 2956 3004 3011 3022 3030 3048 3067 3082", "poses_and_their_eV_above_it_on_the_structures_mesh": [["Al to 1 Al and 2 Co; N to 1 Co; C to 1 Co (×2); C to 1 Al and 1 Co (×2); C to 1 Al", 0.0], ["Al to 1 Al and 2 Co; N to 1 Co; C to 1 Al and 1 Co (×2); C to 1 Co (×2); C to 1 Al", 0.0], ["Al to 1 Al and 2 Co; N to 1 Co (×2); C to 1 Co (×2); C to 1 Al and 1 Co (×2)", 0.03]], "structure_Å": "Al1 0.00 0.00 1.97; C2 1.55 1.53 3.86; H3 2.01 1.44 4.86; H4 2.29 2.08 3.22; H5 0.66 2.15 3.97; N6 1.24 0.21 3.33; C7 2.41 -0.63 3.43; H8 3.29 -0.20 2.90; H9 2.71 -0.76 4.49; H10 2.24 -1.63 3.01; C11 -2.34 -1.58 2.87; H12 -2.99 -0.78 2.52; H13 -2.17 -1.45 3.96; H14 -2.88 -2.53 2.71; N15 -1.06 -1.60 2.14; C16 -0.30 -2.72 2.75; H17 0.68 -2.86 2.28; H18 -0.15 -2.52 3.83; H19 -0.85 -3.67 2.64; C20 -0.95 3.00 1.88; H21 -0.04 3.37 2.36; C22 -2.10 3.88 1.79; H23 -2.11 4.86 2.27; C24 -3.33 3.03 1.79; H25 -4.23 3.38 2.29; C26 -2.91 1.64 1.89; H27 -3.58 0.97 2.43; C28 -1.42 1.59 2.21; H29 -1.31 1.40 3.31; Al(s) -1.21 1.13 -0.05; Co(s) 1.12 0.31 -0.18; Co(s) -1.21 -1.40 0.03; Co(s) -1.22 3.62 -0.07; Al(s) -3.58 4.47 -0.10; Co(s) -3.51 1.99 -0.04"}, "doubts": ["Some of these results are doubtful; see the notes after them."], "notes_on_the_results": {"doubts": ["It had the program's warning on its electronic state: unconfirmed nonmagnetic state.", "It has a ring that lies on the slab, and holds its Al by only one carbon, so it's well on the way to splitting."]}, "run_times": ["a search for a fragment's poses with the learned potential PET-MAD (141 atoms): 1,672 s on 16 vCPUs (AMD EPYC).", "relaxations with a learned potential, and not DFT (141 atoms): 41 s on one shared H100.", "rev-vdW-DF2 relaxation of a slab, 4 runs (112 to 141 atoms): 90 to 381 s each on 16 vCPUs (AMD EPYC, Intel Xeon).", "rev-vdW-DF2 single point on a slab, with a search for lower electronic states, 3 runs (112 to 141 atoms): 39 to 1,903 s each on 16 vCPUs (AMD EPYC).", "r²SCAN+rVV10 single point on a slab, with a search for lower electronic states, 2 runs (112 to 141 atoms): 229 to 250 s each on 16 vCPUs (AMD EPYC).", "optB88-vdW single point on a slab, with a search for lower electronic states, 2 runs (112 to 141 atoms): 59 to 72 s each on 16 vCPUs (AMD EPYC).", "RPBE single point on a slab, with a search for lower electronic states, 2 runs (112 to 141 atoms): 37 to 61 s each on 16 vCPUs (AMD EPYC).", "rev-vdW-DF2 force constants of an adsorbate by finite differences in the DFT code, 5 runs (141 atoms): 1,140 to 1,415 s each on 16 vCPUs (AMD EPYC, Intel Xeon)."]}